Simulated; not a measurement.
{"series": "Adatoms on Mo(110) with Sb in a quarter of its top layer", "what_changes": "the adatom", "about": "These values are gathered from the members' own records, and the series may have further members that aren't given here. A pair of members is compared in the methods that have both. The methods disagree on it if two put it in opposite orders, each by more than any stated margin, and it's otherwise too close to tell if one is within that margin. Signs are counted likewise. A percentage is null where the mean size is within the margin. Agreement between methods doesn't show that they're right.", "quantities": [{"quantity": "barrier for hopping, in the easiest direction, in eV", "methods_and_checks": ["Plane-wave PAW in the DFT code. Sites and paths were searched on a learned potential that was corrected to each member's first method, and were converged in every semilocal one, while any hybrid's values are single points. A barrier for hopping is the highest saddle on the lowest route that was found from the adatom's lowest site to a copy of it, less that site's energy. On flat faces, mostly of metals, r²SCAN+rVV10's barriers have a median error of 26% against 87 measurements, which misses our mark of 20%. No strained, capped, alloyed or partly covered metal was among them."], "members": [{"member": "Co", "note": "Its own record lists a doubt, and the adatom is only metastable on the surface. A rearranged structure has an adsorption energy of -5.22 eV in r²SCAN+rVV10.", "r²SCAN+rVV10": 0.825, "PBEsol": 0.949, "RPBE": 0.877}, {"member": "Cu", "note": "Its own record lists a doubt.", "r²SCAN+rVV10": 0.68, "PBEsol": 0.68, "RPBE": 0.55}, {"member": "Ru", "note": "Its own record lists a doubt.", "r²SCAN+rVV10": 1.085, "PBEsol": 1.069, "RPBE": 1.013}], "agreement": {"margin": 0.02, "all methods": {"on_each_member's_sign": {"agree": 3, "disagree": 0}, "on_each_pair's_order": {"agree": 3, "disagree": 0}}, "PBEsol against r²SCAN+rVV10": {"on_each_member's_sign": {"agree": 3, "disagree": 0}, "on_each_pair's_order": {"agree": 3, "disagree": 0}, "mean_difference": 0.036, "mean_absolute_difference_as_percent_of_the_mean_size": 5.4, "mean_absolute_difference_in_changes_between_members_as_percent_of_their_mean_size": 34.6}, "RPBE against r²SCAN+rVV10": {"on_each_member's_sign": {"agree": 3, "disagree": 0}, "on_each_pair's_order": {"agree": 3, "disagree": 0}, "mean_difference": -0.05, "mean_absolute_difference_as_percent_of_the_mean_size": 9.8, "mean_absolute_difference_in_changes_between_members_as_percent_of_their_mean_size": 44.9}}}, {"quantity": "barrier for exchange with a surface atom, in eV", "methods_and_checks": ["Plane-wave PAW in the DFT code. Sites and paths were searched on a learned potential that was corrected to each member's first method, and were converged in every semilocal one, while any hybrid's values are single points. In an exchange the adatom takes a surface atom's place, and that atom becomes the adatom. On flat faces, mostly of metals, r²SCAN+rVV10's barriers have a median error of 26% against 87 measurements, which misses our mark of 20%. No strained, capped, alloyed or partly covered metal was among them."], "members": [{"member": "Co", "note": "Its own record lists a doubt, and the adatom is only metastable on the surface. A rearranged structure has an adsorption energy of -5.22 eV in r²SCAN+rVV10.", "RPBE": 0.244}, {"member": "Cu", "note": "Its own record lists a doubt.", "r²SCAN+rVV10": 0.585, "PBEsol": 0.721, "RPBE": 0.562}, {"member": "Mo", "note": "Its own record lists a doubt.", "r²SCAN+rVV10": 0.379, "PBEsol": 0.445, "RPBE": 0.304}, {"member": "Ru", "note": "Its own record lists a doubt.", "r²SCAN+rVV10": 0.271, "PBEsol": 0.283, "RPBE": 0.247}], "agreement": {"margin": 0.02, "all methods": {"on_each_member's_sign": {"agree": 3, "disagree": 0}, "on_each_pair's_order": {"agree": 3, "disagree": 0}}, "r²SCAN+rVV10 against RPBE": {"on_each_member's_sign": {"agree": 3, "disagree": 0}, "on_each_pair's_order": {"agree": 3, "disagree": 0}, "mean_difference": 0.0407, "mean_absolute_difference_as_percent_of_the_mean_size": 11.0, "mean_absolute_difference_in_changes_between_members_as_percent_of_their_mean_size": 16.5}, "PBEsol against RPBE": {"on_each_member's_sign": {"agree": 3, "disagree": 0}, "on_each_pair's_order": {"agree": 3, "disagree": 0}, "mean_difference": 0.112, "mean_absolute_difference_as_percent_of_the_mean_size": 30.2, "mean_absolute_difference_in_changes_between_members_as_percent_of_their_mean_size": 39.0}}}, {"quantity": "adsorption energy, in eV", "methods_and_checks": ["Plane-wave PAW in the DFT code. Sites and paths were searched on a learned potential that was corrected to each member's first method, and were converged in every semilocal one, while any hybrid's values are single points. An adsorption energy is from the clean slab and the free atom, and is negative where the atom binds. Against 26 measured adsorption energies of metal atoms, nearly all on metals, r²SCAN+rVV10's median error is 26% (0.53 eV; always guessing the measured median gives 15%), and it binds too strongly in 21. That misses our mark of 10%."], "members": [{"member": "Co", "note": "Its own record lists a doubt, and the adatom is only metastable on the surface. A rearranged structure has an adsorption energy of -5.22 eV in r²SCAN+rVV10.", "r²SCAN+rVV10": -3.52, "PBEsol": -4.492, "RPBE": -3.253}, {"member": "Cu", "note": "Its own record lists a doubt.", "r²SCAN+rVV10": -3.26, "PBEsol": -3.284, "RPBE": -2.472}, {"member": "Mo", "note": "Its own record lists a doubt.", "r²SCAN+rVV10": -3.729, "PBEsol": -4.886, "RPBE": -3.66}, {"member": "Ru", "note": "Its own record lists a doubt.", "r²SCAN+rVV10": -5.203, "PBEsol": -6.175, "RPBE": -4.84}, {"member": "W", "note": "Its own record lists a doubt, and the adatom is only metastable on the surface. A rearranged structure has an adsorption energy of -8.80 eV in r²SCAN+rVV10.", "r²SCAN+rVV10": -5.246, "PBEsol": -6.106, "RPBE": -4.993}], "agreement": {"margin": 0.02, "all methods": {"on_each_member's_sign": {"agree": 5, "disagree": 0}, "on_each_pair's_order": {"agree": 9, "disagree": 1}}, "PBEsol against r²SCAN+rVV10": {"on_each_member's_sign": {"agree": 5, "disagree": 0}, "on_each_pair's_order": {"agree": 9, "disagree": 1}, "mean_difference": -0.797, "mean_absolute_difference_as_percent_of_the_mean_size": 19.0, "mean_absolute_difference_in_changes_between_members_as_percent_of_their_mean_size": 42.1}, "RPBE against r²SCAN+rVV10": {"on_each_member's_sign": {"agree": 5, "disagree": 0}, "on_each_pair's_order": {"agree": 10, "disagree": 0}, "mean_difference": 0.348, "mean_absolute_difference_as_percent_of_the_mean_size": 8.3, "mean_absolute_difference_in_changes_between_members_as_percent_of_their_mean_size": 27.4}}}]}